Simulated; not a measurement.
{"material": "amorphous SiO₂/largely crystalline HfO₂ with an oxide layer of 75% Ge and 25% B", "family": "dipole layers between amorphous silica and largely crystalline hafnia", "design": {"dopant": "Ge", "codopant": "B", "share": 25}, "added_cations_1e14_per_cm2": {"B": 1.81, "Ge": 5.44}, "method": "Learned potentials made this structure. NEP89 quenched the two films, and PET-MAD relaxed them, and then, with every mass set to 25 u, melted the middle of the stack at 5000 K, held it at 3200 K for 4.5 ps, cooled it to 1400 K in 9 ps and then to 100 K, and relaxed it. r²SCAN at 500 eV (PAW, Γ point, dipole correction) then relaxed it for up to 12 steps, towards 0.12 eV/Å. Atoms tagged 0 stayed where the potentials put them, and those tagged 2 moved as one body. The undoped stacks' and crystalline oxides' values were calculated beforehand in the DFT code, with the same PAW files. A threshold shift is the vacuum step of a blank, which is the same stack with a layer of HfO₂, less this stack's.", "check_against_measurements": "This method missed its check: for six elements, differences between mean shifts were 0.32 V off, where 0.25 was allowed and predicting no change gives 0.44. That supports a large change's direction, and not its size. The other quantities are unchecked. No measured shift was compared for B. No measured shift was compared for Ge.", "limits": "There is no silicon channel, gate metal or fixed charge, and the layer was put at the interface by hand. The potentials have no explicit long-range electrostatics. PET-MAD's energies favour large dipoles more than r²SCAN's do, so it probably exaggerates differences between layers. The slab's free faces can set its gap. The melt's height is fixed by an assumed volume for each oxide, which the added thickness mostly repeats.", "note": "This is one small glass. Its step scatters from glass to glass by 0.6 to 1.2 V, depending on the layer, so only the mean of many is a prediction. A state's shares are as the DFT code divides it among the atoms, and another division would give other shares.", "zero_of_the_shifts": "The blank only adds HfO₂ to HfO₂, which should shift nothing, yet its vacuum step lies 0.26 ± 0.05 V from that of the stack with no layer, for an unknown cause. So the zero of these shifts is unsure by about that much, and those from the blank were mostly more negative than the measured ones. This layer's mean shift is negative from the blank and positive from the stack with no layer, so the calculation doesn't show which way it moves a threshold.", "threshold_shift_of_all_cells_V": {"mean": -0.161, "standard_error": 0.087, "cells": 124, "mean_from_the_stack_with_no_layer": 0.099}, "r2SCAN": {"vacuum_step_hafnia_less_silica_eV": -0.693, "slab_gap_eV": 3.681, "highest_filled_state_shares": {"O": 0.95, "Si": 0.0, "Hf": 0.05, "Ge": 0.0, "B": 0.0}, "lowest_empty_state_shares": {"O": 0.6, "Si": 0.06, "Hf": 0.03, "Ge": 0.3, "B": 0.01}, "threshold_shift_V": -0.272, "largest_force_left_eV_per_angstrom": 0.042, "dopants": {"B": {"effective_coordination_number": 2.48, "oxygen_bond_angstrom": 1.317, "share_of_its_oxygens_on_Si": 0.0, "share_of_its_oxygens_on_Hf": 0.8}, "Ge": {"effective_coordination_number": 4.05, "oxygen_bond_angstrom": 1.765, "share_of_its_oxygens_on_Si": 0.45, "share_of_its_oxygens_on_Hf": 0.3}}, "Si_O_Si_bridges": 43, "oxygens_on_one_Si": 10, "O_O_bonds": 0}, "HSE06_on_that_structure": {"vacuum_step_hafnia_less_silica_eV": -0.725, "slab_gap_eV": 4.753}, "structure_from_the_learned_potentials": {"cell_angstrom": [10.5, 10.5, 29.0], "elements": "O Si Si Si O O O Si O O O O O O O Si O O Si Si O O Si O O Si O O Si O Si O Si O Si O O O Si O O O O O Si Si O O O Si O O O O Si O O Si O O O O O Si O Si O Si Si Si O O O O Hf O O O Hf Hf O Hf O Hf Hf O O Hf O O O O Hf O O O O Hf Hf O O O Hf O O Hf O O O O Hf O Hf Hf O O Hf Hf Hf O O O O O O O O O Hf O O Hf Hf Hf Hf O O O O Hf O O O O O O O O O Ge B O O O B O O Ge O O Ge O Ge Ge Ge O O", "tags": "00010101100101010011101101110001011110000001000010010101011110101100010112121211111222221212111212222222112122211212121121221211112122121122211111111111111111111111111", "positions_angstrom": [[7.743, 0.365, 5.58], [9.655, 6.299, 8.199], [7.18, 1.645, 6.456], [7.954, 6.434, 10.817], [1.966, 5.513, 5.782], [2.454, 3.342, 9.694], [10.245, 7.582, 7.414], [2.331, 9.581, 10.32], [2.434, 0.694, 10.671], [6.762, 8.245, 5.386], [7.498, 1.3, 8.034], [0.91, 8.963, 10.766], [8.402, 5.485, 7.549], [6.464, 9.81, 12.392], [0.429, 5.288, 8.121], [0.117, 8.86, 12.147], [3.124, 0.401, 6.807], [3.268, 7.054, 7.545], [0.15, 0.712, 13.999], [3.255, 5.505, 13.588], [7.034, 5.061, 10.773], [9.973, 4.476, 5.829], [4.229, 7.241, 11.25], [5.371, 7.512, 12.438], [5.882, 6.712, 7.373], [0.332, 5.895, 13.366], [7.177, 7.852, 10.597], [7.411, 10.35, 10.102], [1.796, 0.036, 7.677], [5.55, 1.588, 6.256], [4.544, 6.226, 8.131], [0.756, 10.004, 13.104], [3.195, 3.532, 8.223], [9.183, 6.493, 9.747], [10.191, 3.108, 12.094], [0.16, 2.186, 13.338], [8.576, 3.042, 11.965], [1.057, 1.199, 8.571], [6.973, 10.341, 8.582], [4.412, 6.795, 5.247], [4.245, 4.676, 7.749], [9.366, 8.758, 5.395], [4.045, 2.17, 8.332], [3.292, 6.226, 12.123], [7.913, 9.271, 5.975], [8.308, 4.665, 6.151], [7.144, 5.593, 5.348], [2.264, 9.379, 8.722], [4.316, 6.033, 14.717], [2.872, 6.86, 5.967], [5.365, 10.351, 8.224], [4.591, 6.559, 9.78], [7.734, 9.245, 7.624], [3.528, 8.688, 10.974], [6.051, 6.814, 5.762], [0.327, 2.425, 10.785], [7.751, 3.126, 6.125], [7.559, 9.29, 11.284], [9.122, 0.296, 14.29], [4.977, 9.003, 14.69], [1.747, 5.703, 14.163], [1.903, 3.441, 7.211], [0.398, 7.391, 12.753], [0.908, 4.65, 6.688], [8.492, 6.485, 12.346], [5.93, 8.684, 13.442], [0.64, 10.018, 6.706], [0.274, 8.526, 6.214], [4.538, 0.976, 7.374], [1.61, 1.938, 9.935], [1.712, 7.989, 5.577], [9.06, 9.219, 11.865], [5.217, 7.097, 17.159], [2.142, 5.774, 21.932], [9.902, 2.13, 19.619], [10.115, 2.278, 21.726], [7.161, 6.407, 15.612], [2.143, 9.274, 21.935], [4.693, 2.435, 19.622], [1.66, 3.864, 17.937], [5.518, 2.607, 15.262], [9.894, 5.824, 19.636], [5.796, 2.239, 17.668], [3.609, 9.273, 23.332], [6.273, 0.53, 22.23], [7.388, 2.281, 21.933], [4.861, 5.779, 21.748], [6.273, 7.528, 22.231], [0.18, 4.647, 12.33], [4.904, 0.527, 23.705], [3.182, 8.917, 18.516], [7.719, 4.03, 23.749], [9.784, 9.086, 19.708], [5.887, 7.784, 20.049], [0.804, 4.063, 19.874], [7.386, 9.28, 21.936], [8.603, 7.424, 19.964], [3.609, 2.272, 23.332], [8.866, 2.278, 23.313], [10.158, 7.528, 23.68], [7.717, 0.531, 23.748], [10.114, 5.777, 21.725], [3.608, 5.773, 23.33], [4.86, 9.278, 21.749], [8.868, 3.961, 19.745], [1.958, 0.152, 18.474], [2.461, 7.522, 23.749], [3.367, 3.638, 18.921], [2.461, 4.023, 23.748], [4.904, 7.524, 23.706], [1.029, 0.523, 22.213], [0.942, 1.98, 18.203], [7.344, 0.384, 18.193], [1.029, 4.023, 22.211], [5.59, 4.384, 16.891], [2.46, 0.523, 23.753], [7.413, 3.881, 18.357], [8.866, 5.777, 23.313], [0.65, 7.666, 16.773], [3.486, 0.73, 19.648], [10.159, 4.025, 23.681], [9.636, 8.356, 15.703], [10.156, 0.528, 23.681], [4.904, 4.027, 23.707], [5.698, 9.451, 17.942], [4.862, 2.28, 21.75], [6.043, 0.597, 19.942], [7.463, 8.292, 14.087], [4.687, 9.474, 19.701], [2.395, 7.99, 16.054], [2.143, 2.272, 21.935], [7.042, 7.541, 18.496], [1.028, 7.524, 22.211], [8.864, 9.278, 23.313], [4.119, 8.851, 16.539], [7.388, 5.778, 21.934], [7.985, 5.798, 18.219], [8.77, 0.404, 19.789], [7.719, 7.528, 23.747], [6.273, 4.029, 22.231], [10.114, 9.278, 21.726], [3.562, 1.35, 14.008], [0.774, 0.355, 20.117], [9.664, 5.833, 14.531], [7.395, 10.436, 16.198], [3.234, 0.281, 16.696], [6.938, 4.81, 13.649], [3.567, 3.948, 13.364], [1.054, 0.845, 15.338], [8.406, 9.488, 15.198], [5.539, 3.024, 16.532], [8.435, 2.12, 18.12], [0.515, 9.227, 18.002], [2.791, 3.037, 16.349], [9.45, 3.841, 16.213], [5.827, 2.688, 12.368], [8.194, 3.891, 16.252], [7.09, 3.916, 12.146], [6.158, 3.786, 19.952], [0.195, 3.76, 16.326], [2.665, 1.521, 15.535], [0.628, 7.492, 20.127], [4.682, 2.667, 13.698], [7.992, 6.208, 14.05], [5.535, 5.886, 15.938], [0.586, 5.925, 17.856], [8.284, 9.062, 18.181]]}, "structure_after_r2SCAN": {"cell_angstrom": [10.5, 10.5, 29.0], "elements": "O Si Si Si O O O Si O O O O O O O Si O O Si Si O O Si O O Si O O Si O Si O Si O Si O O O Si O O O O O Si Si O O O Si O O O O Si O O Si O O O O O Si O Si O Si Si Si O O O O Hf O O O Hf Hf O Hf O Hf Hf O O Hf O O O O Hf O O O O Hf Hf O O O Hf O O Hf O O O O Hf O Hf Hf O O Hf Hf Hf O O O O O O O O O Hf O O Hf Hf Hf Hf O O O O Hf O O O O O O O O O Ge B O O O B O O Ge O O Ge O Ge Ge Ge O O", "tags": "00010101100101010011101101110001011110000001000010010101011110101100010112121211111222221212111212222222112122211212121121221211112122121122211111111111111111111111111", "positions_angstrom": [[7.743, 0.365, 5.58], [9.655, 6.299, 8.199], [7.18, 1.645, 6.456], [7.904, 6.353, 10.76], [1.966, 5.513, 5.782], [2.454, 3.319, 9.694], [10.245, 7.582, 7.414], [2.289, 9.548, 10.322], [2.385, 0.659, 10.683], [6.762, 8.245, 5.386], [7.498, 1.3, 8.034], [0.87, 8.878, 10.698], [8.402, 5.485, 7.549], [6.401, 9.682, 12.336], [0.429, 5.288, 8.121], [0.062, 8.738, 12.069], [3.124, 0.401, 6.807], [3.268, 7.054, 7.545], [0.017, 0.594, 13.886], [3.128, 5.35, 13.45], [6.986, 4.984, 10.666], [9.973, 4.476, 5.829], [4.135, 7.17, 11.21], [5.309, 7.365, 12.35], [5.882, 6.712, 7.373], [0.218, 5.779, 13.277], [7.118, 7.767, 10.523], [7.402, 10.305, 10.098], [1.796, 0.036, 7.677], [5.55, 1.588, 6.256], [4.544, 6.226, 8.131], [0.675, 9.901, 13.01], [3.195, 3.532, 8.223], [9.175, 6.468, 9.739], [10.072, 3.01, 12.014], [0.033, 2.075, 13.246], [8.464, 2.929, 11.857], [1.057, 1.199, 8.571], [6.973, 10.341, 8.582], [4.412, 6.795, 5.247], [4.245, 4.676, 7.749], [9.366, 8.758, 5.395], [4.045, 2.17, 8.332], [3.164, 6.152, 12.03], [7.913, 9.271, 5.975], [8.308, 4.665, 6.151], [7.144, 5.593, 5.348], [2.264, 9.379, 8.722], [4.213, 5.85, 14.558], [2.872, 6.86, 5.967], [5.365, 10.351, 8.224], [4.555, 6.518, 9.758], [7.734, 9.245, 7.624], [3.478, 8.643, 10.97], [6.051, 6.814, 5.762], [0.272, 2.387, 10.715], [7.751, 3.126, 6.125], [7.507, 9.188, 11.233], [8.982, 0.178, 14.133], [4.857, 8.85, 14.561], [1.631, 5.524, 14.058], [1.903, 3.441, 7.211], [0.346, 7.273, 12.673], [0.908, 4.65, 6.688], [8.435, 6.368, 12.285], [5.839, 8.539, 13.349], [0.64, 10.018, 6.706], [0.274, 8.526, 6.214], [4.538, 0.976, 7.374], [1.597, 1.922, 9.937], [1.712, 7.989, 5.577], [9.003, 9.074, 11.803], [5.015, 6.829, 17.006], [1.922, 5.457, 21.722], [9.724, 1.841, 19.408], [9.895, 1.961, 21.516], [7.036, 6.225, 15.55], [1.922, 8.957, 21.725], [4.494, 2.124, 19.423], [1.477, 3.592, 17.735], [5.367, 2.394, 15.067], [9.699, 5.525, 19.426], [5.6, 1.976, 17.47], [3.388, 8.956, 23.122], [6.052, 0.213, 22.021], [7.168, 1.964, 21.723], [4.64, 5.462, 21.538], [6.052, 7.211, 22.021], [0.04, 4.548, 12.239], [4.683, 0.21, 23.495], [3.017, 8.644, 18.296], [7.498, 3.713, 23.539], [9.616, 8.787, 19.486], [5.709, 7.485, 19.827], [0.596, 3.758, 19.653], [7.165, 8.962, 21.726], [8.418, 7.142, 19.745], [3.388, 1.955, 23.123], [8.645, 1.961, 23.103], [9.937, 7.211, 23.47], [7.497, 0.214, 23.538], [9.893, 5.46, 21.516], [3.387, 5.456, 23.12], [4.64, 8.961, 21.539], [8.669, 3.655, 19.581], [1.773, -0.136, 18.258], [2.24, 7.205, 23.539], [3.162, 3.316, 18.737], [2.24, 3.706, 23.538], [4.683, 7.207, 23.496], [0.808, 0.206, 22.004], [0.774, 1.693, 18.0], [7.168, 0.101, 18.023], [0.808, 3.706, 22.001], [5.408, 4.137, 16.725], [2.24, 0.206, 23.544], [7.224, 3.59, 18.198], [8.645, 5.46, 23.103], [0.496, 7.358, 16.52], [3.294, 0.425, 19.436], [9.938, 3.708, 23.471], [9.555, 8.241, 15.474], [9.935, 0.211, 23.471], [4.683, 3.71, 23.497], [5.537, 9.18, 17.741], [4.641, 1.963, 21.54], [5.85, 0.294, 19.751], [7.352, 8.103, 13.992], [4.51, 9.172, 19.498], [2.244, 7.725, 15.85], [1.923, 1.955, 21.725], [6.88, 7.255, 18.285], [0.807, 7.207, 22.001], [8.644, 8.96, 23.103], [3.956, 8.594, 16.366], [7.167, 5.461, 21.724], [7.818, 5.492, 18.047], [8.585, 0.104, 19.582], [7.498, 7.211, 23.538], [6.052, 3.712, 22.022], [9.893, 8.961, 21.516], [3.403, 1.193, 13.792], [0.581, 0.038, 19.891], [9.574, 5.742, 14.472], [7.236, 10.251, 16.018], [3.098, 0.047, 16.497], [6.842, 4.713, 13.534], [3.432, 3.803, 13.155], [0.913, 0.688, 15.226], [8.304, 9.353, 15.046], [5.361, 2.785, 16.349], [8.259, 1.842, 17.929], [0.376, 8.885, 17.794], [2.654, 2.834, 16.146], [9.231, 3.522, 16.037], [5.708, 2.605, 12.2], [7.976, 3.602, 16.06], [6.987, 3.821, 12.03], [5.95, 3.478, 19.764], [-0.023, 3.448, 16.148], [2.553, 1.307, 15.352], [0.432, 7.176, 19.918], [4.537, 2.514, 13.512], [7.889, 6.109, 13.982], [5.409, 5.641, 15.789], [0.42, 5.641, 17.639], [8.124, 8.776, 17.946]]}, "run_times": ["melt and quench of 2 cells with the learned potential PET-MAD, 64 runs (167 atoms): 2,628 to 5,734 s each on 4 vCPUs (AMD EPYC, Intel Xeon).", "r²SCAN relaxation, 127 runs (167 atoms): 89 to 947 s each on 16 vCPUs (AMD EPYC, Intel Xeon).", "HSE06 single point, 4 runs (167 atoms): 550 to 1,149 s each on 16 vCPUs (AMD EPYC, Intel Xeon)."]}